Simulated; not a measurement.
{"formula": "CaCd2F6", "space_group": "P4_2/mnm", "property": "effective masses", "method": {"name": "r²SCAN without spin–orbit coupling or phonons, as the bare bands' conductivity masses, averaged over each edge's carriers at 300 K", "program": "The DFT code and BoltzTraP2 26.3.1", "known_error": "We have no test on bands as narrow as its holes', whose masses depend strongly on the functional, and whose real carriers often hop as small polarons, while in our tests the electrons' masses of 12 semiconductors were 8% off HSE06's."}, "notes": ["A carrier's mass is the harmonic mean over directions.", "The distance to the next band is the least at one k-point, among the states within 0.1 eV of the edge.", "Coordinates of k are in the reciprocal axes of the conventional cell.", "The remaining notes are on the crystal's structure and ground state.", "The gap of a halide in r²SCAN is typically 25 to 35% too narrow, by our tests."], "structure": {"cell": {"a": 5.125, "c": 10.593}, "sites": [["Ca", "2a", 0, 0, 0], ["Cd", "4e", 0, 0, 0.3332], ["F", "4f", 0.3086, 0.3086, 0], ["F", "8j", 0.3058, 0.3058, 0.3324]], "relaxed_in": "r²SCAN", "starting_structure": "a calculated one from the Alexandria database"}, "values": {"electron_mass_mₑ": 0.54, "electron_masses_by_direction_mₑ": {"in the ab plane": 0.55, "along c": 0.52}, "electron_density_of_states_mass_mₑ": 0.53, "effective_density_of_conduction_states_at_300_K_per_cm3": 9.8e+18, "conduction_bottom_at": "Γ", "distance_to_the_next_conduction_band_eV": 1.27, "hole_mass_mₑ": 3.3, "hole_masses_by_direction_mₑ": {"in the ab plane": 3.0, "along c": 3.8}, "hole_density_of_states_mass_mₑ": 11, "effective_density_of_valence_states_at_300_K_per_cm3": 9.7e+20, "valence_top_at": "near k = (0.24, 0.24, 0)", "distance_to_the_next_valence_band_eV": 0.0}, "ground_state": {"method": "r²SCAN", "program": "dft", "energy_above_hull_meV_per_atom": 60, "magnetic_order": "none"}, "run_times": {"this_property": ["r²SCAN single point with band energies, 2 runs (18 atoms, 75 k-points): 10 s (bands at 1 k-point) and 19 s (bands at 30 k-points) on 4 vCPUs (Intel Xeon).", "r²SCAN single point with band energies, 5 runs (18 atoms, 75 k-points): from 7 s (bands at 209 k-points) to 37 s (bands at 320 k-points) on 16 vCPUs, summing to 86 s.", "BoltzTraP2, band interpolation and Boltzmann transport (18 atoms, 5 bands, 620 irreducible k-points): 12 s on 4 vCPUs (AMD EPYC).", "Together these used 26 vCPU-minutes."]}}